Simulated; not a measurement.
{"formula": "K2PbHgBr6", "space_group": "R3", "property": "band gap", "method": {"name": "HSE06, without phonons or spin–orbit coupling, but for the values that name the coupling", "program": "dft", "known_error": "In our tests on 150 semiconductors to which it gave 1 to 4 eV, HSE06 missed the measured gap by 0.3 eV on average, and was up to about 1 eV too narrow in ionic ones."}, "notes": ["HSE06's band edges were sought on its k-mesh, at points where the ground state's bands lie at or near their edges, and where its own levels pointed to a narrower gap. So a place that symmetry doesn't fix is usually taken from those bands, and is only rough.", "The change that spin–orbit coupling makes to the gap is from HSE06 made self-consistent with it.", "In our tests on five halides of Tl or Pb, HSE06's gap with the coupling was 0.4 to 1.0 eV narrower than the measured one.", "Coordinates of k are in the reciprocal axes of the conventional cell."], "values": {"band_gap_eV": 2.16, "gap_type": "indirect", "valence_top_at": "zone-boundary point k = (0, 0.5, 1)", "conduction_bottom_at": "zone-boundary point k = (0.5, 0, 0.5)", "least_direct_gap_eV": 2.82, "least_direct_gap_at": "near k = (0.64, −0.26, 0.4)", "band_gap_with_spin_orbit_eV": 2.03, "least_direct_gap_with_spin_orbit_eV": 2.65}, "structure": {"cell": {"a": 7.876, "c": 19.375}, "sites": [["K", "3a", 0, 0, 0], ["K", "3a", 0, 0, 0.4998], ["Pb", "3a", 0, 0, 0.2201], ["Hg", "3a", 0, 0, 0.7198], ["Br", "9b", 0.0023, 0.4017, 0.459], ["Br", "9b", 0.0779, 0.7219, 0.2965]], "relaxed_in": "r²SCAN+rVV10", "starting_structure": "a calculated one from the Alexandria database"}, "ground_state": {"method": "r²SCAN+rVV10", "program": "dft", "energy_above_hull_meV_per_atom": 51, "band_gap_eV": 1.69, "band_gap_with_spin_orbit_eV": 1.57, "magnetic_order": "none"}, "run_times": {"this_property": ["HSE06 single point with band energies, 2 runs (10 atoms): 23 s (16 k-points, bands at 2 k-points) and 28 s (3×3×3 k-mesh, bands at 4 k-points) on 16 vCPUs (Intel Xeon).", "HSE06+SOC single point with band energies (10 atoms, 16 k-points, bands at 2 k-points): 3.8 min on 16 vCPUs (Intel Xeon).", "Together these used 74 vCPU-minutes."]}}